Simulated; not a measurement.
{"formula": "ZnS", "space_group": "P6_3mc", "property": "effective masses", "method": {"name": "r²SCAN without spin–orbit coupling or phonons, as the bare bands' conductivity masses, averaged over each edge's carriers at 300 K", "program": "The DFT code and BoltzTraP2 26.3.1", "known_error": "In our tests against HSE06 with spin–orbit coupling, r²SCAN's mean masses were 8% off for the electrons of 12 semiconductors and 13% off for the holes of nine, which were mostly too light."}, "notes": ["A carrier's mass is the harmonic mean over directions.", "The distance to the next band is the least at one k-point, among the states within 0.1 eV of the edge.", "Spin–orbit coupling splits a degenerate valence top, and can make the holes' density-of-states mass lighter.", "The remaining notes are on the crystal's structure and ground state.", "The gap in r²SCAN is typically 20 to 30% too narrow, by our tests."], "structure": {"cell": {"a": 3.81, "c": 31.135}, "sites": [["Zn", "2a", 0, 0, 0], ["Zn", "2a", 0, 0, 0.2002], ["Zn", "2b", "1/3", "2/3", 0.1001], ["Zn", "2b", "1/3", "2/3", 0.4001], ["Zn", "2b", "1/3", "2/3", 0.8001], ["S", "2a", 0, 0, 0.075], ["S", "2a", 0, 0, 0.2751], ["S", "2b", "1/3", "2/3", 0.1752], ["S", "2b", "1/3", "2/3", 0.475], ["S", "2b", "1/3", "2/3", 0.8751]], "relaxed_in": "r²SCAN", "starting_structure": "a measured one from the Crystallography Open Database"}, "values": {"electron_mass_mₑ": 0.21, "electron_masses_by_direction_mₑ": {"in the ab plane": 0.21, "along c": 0.2}, "electron_density_of_states_mass_mₑ": 0.2, "effective_density_of_conduction_states_at_300_K_per_cm3": 2.2e+18, "conduction_bottom_at": "Γ", "distance_to_the_next_conduction_band_eV": 0.22, "hole_mass_mₑ": 1.2, "hole_masses_by_direction_mₑ": {"in the ab plane": 1.1, "along c": 1.4}, "hole_density_of_states_mass_mₑ": 1.9, "effective_density_of_valence_states_at_300_K_per_cm3": 6.7e+19, "valence_top_at": "Γ", "distance_to_the_next_valence_band_eV": 0.0}, "measured": ["Measured on ZnS (phase not stated): electron mass 0.27 m_e (300 K, zincblende and wurtzite not distinguished).", "Measured on ZnS (wurtzite, P63mc): electron mass 0.28 m_e (in the basal plane).", "Measured on ZnS (wurtzite, P63mc): electron mass 0.28 m_e (along c).", "Measured on ZnS (phase not stated): electron mass 0.28 m_e (at Γ).", "Measured on ZnS (phase not stated): hole mass 0.58 m_e (300 K, zincblende and wurtzite not distinguished).", "Measured on ZnS (α, P63mc): hole mass 0.5 m_e (in the basal plane).", "Measured on ZnS (wurtzite, P63mc): hole mass 1.4 m_e (along c).", "Measured on ZnS (phase not stated): hole mass 0.57 m_e (weighted average).", "Measured on ZnS (hexagonal): hole mass 0.49 m_e (in the basal plane, heavy hole).", "Measured on ZnS (hexagonal): hole mass 1.4 m_e (along c, heavy hole)."], "ground_state": {"method": "r²SCAN", "program": "dft", "energy_above_hull_meV_per_atom": 0, "magnetic_order": "none"}, "notes_on_the_results": {"notes": ["Two bands meet at the valence top."]}, "run_times": {"this_property": ["r²SCAN single point with band energies, 6 runs (20 atoms, 36 k-points): from 13 s (bands at 32 k-points) to 86 s (bands at 320 k-points) on 16 vCPUs (AMD EPYC), summing to 3.7 min.", "BoltzTraP2, band interpolation and Boltzmann transport (20 atoms, 16 bands, 182 irreducible k-points): 39 s on 4 vCPUs (AMD EPYC).", "Together these used 62 vCPU-minutes."]}}